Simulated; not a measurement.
{"formula": "V6Cr2Al", "space_group": "C2/m", "property": "orbital make-up of the electronic states", "method": {"name": "r²SCAN, with Löwdin's projections of the states", "program": "our DFT code", "known_error": "In our tests on 61 crystals, our DFT code and VASP agreed within 0.05 eV on a centre and 1 point on a share nine times in ten, but another choice of orbitals often changes a share by 10 to 60% of itself, and typically moves a centre by 0.1 eV, or by 0.3 for an early metal's d and 0.7 for a metal's p."}, "notes": ["Our DFT code projects the states on free atoms' orbitals, made orthogonal by Löwdin's method, and our own script averages over energy, so counts and shares are approximate.", "A shell's centre is the mean energy of the middle 80% of its filled states, over all its element's atoms, and its marks are the means around their 10% and 90% points. Its count includes its share of the bonds, so a formally empty shell has one too.", "Energies are from the Fermi level, and states are counted down to −17 eV. A shell may have gaps between its marks, so its centre is a mean and needn't be a level. Weight in a distant band can pull a mark far out, and the centre too.", "Densities of states are of both spins, and are converged to about 5%, except beside narrow peaks and in dips. Those at the Fermi level are averaged over about 0.1 eV, so beside a steep edge they take in its tail.", "The rest of the states lies in shells that aren't named, such as most elements' outer s, or in no orbital, as between the atoms. Most metals' empty p shells aren't projected on, so their neighbours' counts and shares take in part of that weight.", "The remaining notes are on the crystal's structure and ground state.", "r²SCAN puts the magnetic metals Cr, Fe and Co too low in energy beside many of their compounds, so one that has been made can seem unstable, most of all where that element is among its competing phases.", "r²SCAN can give a metal moments that are too large, or that the real one lacks, and can choose the wrong order."], "values": {"filled_shells": {"V 3d": {"electrons_per_atom": 4.0, "centre_eV": -1.51, "lower_mark_eV": -3.1, "upper_mark_eV": -0.4}, "Cr 3d": {"electrons_per_atom": 5.2, "centre_eV": -1.77, "lower_mark_eV": -3.2, "upper_mark_eV": -0.5}, "Al 3p": {"electrons_per_atom": 2.6, "centre_eV": -2.86, "lower_mark_eV": -4.9, "upper_mark_eV": -0.7}}, "states_at_the_fermi_level_per_eV_per_atom": 0.85, "mean_states_per_eV_per_atom_in_ranges_from_the_fermi_level": {"−1.5 to 0 eV": 1.41, "−0.3 to 0 eV": 0.95, "0 to 0.3 eV": 0.9, "0 to 1.5 eV": 0.73}, "shares_at_the_fermi_level_percent": {"V 3d": 64, "Cr 3d": 17, "Al 3p": 5, "the rest": 14}, "states_at_the_fermi_level_per_eV_per_atom_of_its_element": {"V 3d": 0.81, "Cr 3d": 0.66, "Al 3p": 0.37}}, "structure": {"cell": {"a": 12.33, "b": 4.213, "c": 4.952, "beta": 110.94}, "sites": [["V", "4i", 0.2247, 0, 0.104], ["V", "4i", 0.3367, 0, 0.6715], ["V", "4i", 0.4396, 0, 0.2333], ["Cr", "4i", 0.1138, 0, 0.5662], ["Al", "2a", 0, 0, 0]], "relaxed_in": "r²SCAN", "starting_structure": "a calculated one from the Alexandria database"}, "ground_state": {"method": "r²SCAN", "program": "our DFT code", "energy_above_hull_meV_per_atom": 98, "magnetic_order": "antiferromagnetic"}, "notes_on_the_results": {"notes": ["Within 1.5 eV of the Fermi level the density of states, per eV and atom and averaged over about 0.1 eV, is highest (1.70) at −1.05 eV. Within 1.5 eV of the Fermi level it is lowest (0.48) at +1.10 eV."]}, "run_times": {"this_property": ["Our DFT code, r²SCAN single point with density of states (18 atoms, 189 k-points, 1,248-point k-mesh for the density of states, spin-polarised): 4.4 min on 16 vCPUs (Intel Xeon)."]}}